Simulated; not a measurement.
{"formula": "Pt5InAs", "space_group": "P4/mmm", "property": "phonon-limited electrical resistivity", "method": {"name": "An attempt at harmonic phonons and their coupling to the electrons by linear response in r²SCAN, without spin–orbit coupling, and then at the Boltzmann equation, whose result our own script scales to the converged plasma energy", "program": "dft", "known_error": "In our tests it gave 0.35 to 1.6 times the measured resistivities of 37 compounds, and typically 0.85 times. Those runs had passed the checks that this one failed."}, "notes": ["The DFT code relaxed the crystal again in r²SCAN, where its volume is the same. Linear response gave its harmonic phonons and their coupling to the electrons, on a mesh that stands for a supercell 12 Å wide. The electrons' smearing of 0.4 eV, with which the phonons were calculated, can hide a weak charge-density wave. For the sums over the Fermi surface, the phonons and their coupling were interpolated onto a much denser mesh.", "Spin–orbit coupling is left out, which may matter with Pt."], "caution": "Some of these results are doubtful; see the notes after them.", "values": {"resistivity_300K_microohm_cm": null}, "structure": {"cell": {"a": 4.021, "c": 7.105}, "sites": [["Pt", "1a", 0, 0, 0], ["Pt", "4i", 0, 0.5, 0.2858], ["In", "1c", 0.5, 0.5, 0], ["As", "1b", 0, 0, 0.5]], "relaxed_in": "r²SCAN", "starting_structure": "a calculated one from the Materials Project"}, "ground_state": {"method": "r²SCAN", "program": "dft", "energy_above_hull_meV_per_atom": 0, "magnetic_order": "none"}, "notes_on_the_results": {"notes": ["No value is given. Its Fermi surface has features that are too fine for the mesh. There were 2 runs, in which the phonons' mesh, the k-points and the Fermi surface's mesh stood for supercells of the following widths. At 12, 36 and 97 Å, the Fermi surface wasn't well resolved, and λ was 0.11. At 12, 36 and 145 Å, the same happened. No larger mesh was tried, by our limits on a calculation's memory and time.", "The run's numbers follow all the same. They may be far off.", "By the Boltzmann equation, phonons give a perfect crystal 15.3 μΩ cm at 300 K, as the inverse of its mean conductivity. It is 18.1 in the plane of a and b, and 11.7 along c.", "Carriers, in r²SCAN: a plasma energy of 3.00 eV, 0.12 states per eV per atom at the Fermi level, and a root mean square speed of 0.69 × 10⁶ m/s. The plasma energy is a root mean square over directions. It is 2.77 in the plane of a and b, and 3.42 along c. The density of states is averaged over much less than 0.1 eV, and a mean over that range differs from it.", "Scattering: λ = 0.11, and λ_tr = 0.11 with each collision counted by how much it turns the current. Half of λ_tr comes from phonons under 10.0 meV. The lifetime, by Drude's formula, is 35.6 fs.", "In μΩ cm, the resistivity is 1207 λ_tr over the square of the plasma energy in eV, times 0.98 for how fully 300 K excites the phonons, and times 1.05 for the rest: the current favours the states that scatter least, and the bands change within kT of the Fermi level. With only the temperature and the phonons' excitation changed, as in Ziman's formula, it rises by 0.347% per K at 300 K, and falls to 3.06 μΩ cm at 77 K, where that formula errs high. Half of the resistivity at 77 K comes from phonons under 9.5 meV.", "The mean free path, weighted by the current, is 31.8 nm. A square wire 8 nm wide along c, the best of three directions at right angles, would have 46.8 μΩ cm, if its walls scatter every electron diffusely. Wires in other directions may differ: in our two tests on cubic metals, they gave up to 7% more in NiAl, and about twice as much in ReO₃.", "By Drude's formula, the resistivity is scaled from the plasma energy on the Fermi surface's mesh to the converged one. The mean free path isn't scaled, and its change with the mesh isn't given. With an eighth of the points on the mesh for the Fermi surface, the resistivity comes out 1% higher, and the wire's differs by 3%. The density of states on the mesh for the Fermi surface is 12% below the converged one, so λ is probably about as much too low. The figure that is given for the states at the Fermi level is the converged one, and not the mesh's. These numbers are from the run at 12, 36 and 145 Å. At q = (0.5, 0, 0), q = (0.5, 0, 0.5), q = (0.5, 0.5, 0) and q = (0.5, 0.5, 0.5) in the reciprocal axes of the cell that is given, where a distortion would double the primitive cell, the phonons are merely interpolated, so an instability there could be missed."]}, "run_times": {"this_property": ["r²SCAN single point, 2 runs (7 atoms): 7 s (72 k-points) and 12 s (720 k-points) on 4 vCPUs (AMD EPYC).", "r²SCAN relaxation (7 atoms, 384 k-points, 2 steps): 11 s on 4 vCPUs (AMD EPYC).", "r²SCAN DFPT electron–phonon coupling with its ground state, Boltzmann resistivity and Eliashberg equations, 2 runs (7 atoms, 486 k-points, 18-point q-mesh): 39 min (9,216-point fine k- and q-mesh) and 41 min (31,104-point fine k- and q-mesh) on 60 vCPUs (Intel Xeon).", "Together these used 80 vCPU-hours."]}}